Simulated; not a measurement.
{"formula": "BeAlSiO4(OH)", "space_group": "P2_1/c", "property": "the elastic constants, and the bulk, shear and Young's moduli", "method": {"name": "small strains, starting from the crystal as relaxed in r²SCAN+rVV10", "program": "our DFT code", "run_in": "r²SCAN+rVV10", "as_run": ["Our DFT code strained the relaxed crystal, in r²SCAN+rVV10."], "in_general": "The cell is strained slightly along each independent direction, its atoms are relaxed, and the elastic constants are read from the stresses, in the ground state's own method and magnetic order. The moduli are Hill's means for a dense polycrystal at 0 K. They say how a perfect crystal gives at first, and nothing of when it yields or breaks. Our DFT code, VASP or ABINIT gives the forces and stresses, and our own scripts fit the constants to them. Outside our DFT code they also relax the atoms, and they correct VASP's stress for its cutoff."}, "notes": ["Our DFT code strained the relaxed crystal, in r²SCAN+rVV10."], "structure": {"cell": {"a": 4.622, "b": 14.281, "c": 4.769, "beta": 100.22}, "sites": [["Be", "4e", 0.0431, 0.199, 0.3265], ["Al", "4e", 0.4575, 0.5552, 0.2482], ["H", "4e", 0.513, 0.2054, 0.4795], ["Si", "4e", 0.036, 0.6002, 0.6773], ["O", "4e", 0.0277, 0.7003, 0.8441], ["O", "4e", 0.151, 0.6227, 0.3783], ["O", "4e", 0.2621, 0.5317, 0.8816], ["O", "4e", 0.2906, 0.0537, 0.8985], ["O", "4e", 0.3802, 0.1688, 0.3426]], "relaxed_in": "r²SCAN+rVV10", "starting_structure": "a measured one from the Crystallography Open Database"}, "values": {"bulk_modulus_in_GPa": 159, "shear_modulus_in_GPa": 101, "Young's_modulus_in_GPa": 250}, "notes_on_the_results": {"notes": ["Elastic constants in GPa (atoms relaxed under strains of about 1%, x along a and y in the plane of a and b): C₁₁ = 300, C₁₂ = 88.2, C₁₃ = 106, C₂₂ = 262, C₂₃ = 82.2, C₃₃ = 329, C₄₄ = 110, C₅₅ = 116, C₆₆ = 82.6, C₁₅ = 17.2, C₂₅ = 16.4, C₃₅ = −10.1, C₄₆ = 12.7.", "A polycrystal, by Hill's mean: bulk modulus 159 GPa, shear modulus 101 GPa, Young's modulus 250 GPa, Poisson's ratio 0.24."]}, "run_times": {"this_calculation": ["Our DFT code, r²SCAN+rVV10 relaxation in a fixed cell for the elastic constants, 9 runs (36 atoms, 72 k-points): from 10 s (1 step) to 45 s (5 steps) on 16 vCPUs, summing to 4.0 min."]}}